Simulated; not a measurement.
{"formula": "Rb2TlFeO4", "space_group": "I-4", "property": "altermagnetism and spin splitting", "method": {"name": "r²SCAN+U (U = 2.5 eV on Fe)", "program": "dft", "known_error": "Its classing of a given order agreed with a second analysis for all 137 antiferromagnets in our tests, so it is as sure as the calculated order and structure."}, "notes": ["In the calculated order, spins are opposed in all of the Fe–Fe pairs at 5.86 Å and in none at 6.14 Å. The real crystal's pattern can be another.", "The values leave out spin–orbit coupling.", "The remaining notes are on the crystal's structure and ground state.", "In our tests on oxides, the gap in r²SCAN with a U missed measured ones by 0.5 eV on average, and was about as often too wide as too narrow.", "r²SCAN+U can choose the wrong magnetic order, or give one to a crystal that really has none."], "values": {"is_altermagnet": false, "largest_spin_moment_within_a_sphere_μB": 3.74}, "structure": {"cell": {"a": 6.137, "c": 7.887}, "sites": [["Rb", "2a", 0, 0, 0], ["Rb", "2c", 0, 0.5, 0.25], ["Tl", "2b", 0, 0, 0.5], ["Fe", "2d", 0, 0.5, 0.75], ["O", "8g", 0.1401, 0.275, 0.6295]], "relaxed_in": "r²SCAN+U (U = 2.5 eV on Fe)", "starting_structure": "a calculated one from the Alexandria database"}, "ground_state": {"method": "r²SCAN+U", "program": "dft", "energy_above_hull_meV_per_atom": 54, "magnetic_order": "antiferromagnetic"}, "notes_on_the_results": {"notes": ["It isn't an altermagnet, since a translation takes one spin's atoms to the other's, which makes the two spins' bands the same at every k-point. None of the orders that were searched is one."]}}